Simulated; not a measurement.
{"formula": "V6Mn5Ge", "space_group": "Immm", "property": "magnetocrystalline anisotropy and orbital moments", "method": {"name": "r²SCAN with spin–orbit coupling, in the projected form, by second variation, summed by tetrahedra, without the spins' canting", "program": "dft", "known_error": "On 20 ferromagnetic metals in our tests, given their measured structures and orders, it had the measured easy direction for 16 and the anisotropy constant within a factor of two for 10, but another order can reverse its sign. r²SCAN has no unique form for spins that can tilt. On 60 random magnets with small cells, in the DFT code but with smearing, older PAW data and coarser k-meshes, the spin–orbit part in its multicollinear form, which we trust less, differed from the projected form's by a median of 21%, and had the other sign for 6."}, "notes": ["The anisotropy is for 0 K, and includes the dipolar energy. We haven't tested the orbital moments against measurements.", "The remaining notes are on the crystal's structure and ground state.", "r²SCAN can give a metal moments that are too large, or that the real one lacks, and can choose the wrong order.", "r²SCAN's large moments on V made several metals' volumes over 5% too large in our tests."], "values": {"anisotropy_constant_MJ_per_m3": 0.06, "anisotropy_energy_meV_per_magnetic_atom": 0.0055, "easy_axis": "a", "hard_axis": "c", "direction_is_clear_of_the_k_point_error": true, "orbital_moments_μB": {"spins along a": {"V1": -0.029, "V2": -0.026, "Mn1": 0.01, "Mn2": 0.01, "Mn3": 0.011, "Ge": -0.002}, "spins along b": {"V1": -0.026, "V2": -0.026, "Mn1": 0.009, "Mn2": 0.01, "Mn3": 0.011, "Ge": -0.002}}}, "structure": {"cell": {"a": 4.243, "b": 6.039, "c": 12.777}, "sites": [["V", "4g", 0, 0.2429, 0], ["V", "8l", 0, 0.2526, 0.3317], ["Mn", "2b", 0, 0.5, 0.5], ["Mn", "4i", 0, 0, 0.1675], ["Mn", "4j", 0.5, 0, 0.3346], ["Ge", "2c", 0.5, 0.5, 0]], "relaxed_in": "r²SCAN", "starting_structure": "a calculated one from the Alexandria database"}, "ground_state": {"method": "r²SCAN", "program": "dft", "energy_above_hull_meV_per_atom": 39, "magnetic_order": "ferrimagnetic"}, "notes_on_the_results": {"notes": ["In the calculated order, spins are opposed in all of the Mn1–V1 pairs at 2.58 Å and in all of the Mn2–V2 pairs at 2.59 Å. An element's sites are numbered as they come in the structure. The real crystal's pattern can be another.", "Spin–orbit coupling is added to the collinear state by second variation. In r²SCAN the spin moments within atomic spheres are V1 2.02, V2 2.06, Mn1 −2.84, Mn2 −2.87, Mn3 −2.88, Ge −0.07 μB. The magnetic atoms are taken to be those of V1, V2, Mn1, Mn2 and Mn3.", "The easiest direction is a. Spins along b cost 0.0055 meV per magnetic atom more, and along c, the hardest, 0.0093. The barrier between the first two is K = 0.060 MJ/m³, to within about 0.007 from the k-points and how they are summed.", "In meV per magnetic atom, the energy along b less that along a is made of +0.0034 from spin–orbit coupling in second variation with smearing, +0.0013 from removing the smearing and +0.0009 from the dipolar fields between the atoms (without a sample's shape). Half the change in each element's spin–orbit energy is V +0.0021, Mn +0.0001, Ge +0.0012. That splits what two elements cause together equally between them, and would add up to the first part if second order were exact.", "Orbital moments are means over a site's atoms, projected on orthogonalised (Löwdin) atomic orbitals, in second variation, and positive where parallel to the atom's spin.", "The dipolar part is summed over the spin density of the run without spin–orbit coupling. It leaves out each atom's field on itself, taking an atom to be all the points that lie nearest to it. With touching spheres as the atoms, it would be +0.0011 meV per magnetic atom, in place of +0.0009.", "In its projected form, r²SCAN sees the spin density only along the direction that is being tested, so a tilt of the spins away from that direction has no exchange field. Symmetry lets the spins cant when they lie along some of these directions. The projected form leaves out the energy of that canting, which can exceed the whole anisotropy, and reverse its sign.", "The finest k-mesh has 1,944 points. The directions' energies are summed on it by tetrahedra, which have no smearing but converge more slowly with the k-mesh. The density, the spin and orbital moments and the elements' shares have a Gaussian smearing of 0.1 eV. The PAW data and the cutoff, of 528 eV, are the defaults of the DFT code."]}, "run_times": {"this_property": ["r²SCAN single point (12 atoms, 243 k-points, spin-polarised): 29 s on 4 vCPUs (Intel Xeon).", "NumPy and SciPy, dipolar sum over the spin density: 6 s on 4 vCPUs (Intel Xeon).", "r²SCAN single point with force-theorem magnetic anisotropy, continued from the converged state (12 atoms, 243 k-points, 1,944-point k-mesh for the non-self-consistent bands, spin-polarised): 4.8 min on 4 vCPUs (Intel Xeon).", "Together these used 22 vCPU-minutes."]}}